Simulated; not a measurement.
{"formula": "BaSr3Cl8", "space_group": "I4/mmm", "property": "band gap", "method": {"name": "HSE06, without phonons or spin–orbit coupling, but for the values that name the coupling", "program": "dft"}, "structure": {"cell": {"a": 7.039, "c": 14.068}, "sites": [["Ba", "2a", 0, 0, 0], ["Sr", "2b", 0, 0, 0.5], ["Sr", "4d", 0, 0.5, 0.25], ["Cl", "16m", 0.2443, 0.2443, 0.3724]], "relaxed_in": "r²SCAN+rVV10", "starting_structure": "a calculated one from the Alexandria database"}, "values": {"band_gap_eV": 6.61, "gap_type": "direct", "valence_top_at": "Γ", "conduction_bottom_at": "Γ", "least_direct_gap_eV": 6.61, "band_gap_with_spin_orbit_eV": 6.61}, "ground_state": {"method": "r²SCAN+rVV10", "program": "dft", "energy_above_hull_meV_per_atom": 18, "band_gap_eV": 5.71, "magnetic_order": "none"}, "notes_on_the_results": {"notes": ["Spin–orbit coupling doesn't change the gap in r²SCAN on this structure, and so is taken not to change HSE06's."], "on_the_method": {"known_error": "In our tests on 19 halides to which it gave over 6 eV, HSE06 was 2 eV narrower than the measured gap on average."}}, "run_times": {"this_property": ["HSE06 single point with band energies (12 atoms, 16 k-points, bands at 3 k-points): 10 s on 16 vCPUs (Intel Xeon).", "r²SCAN single point, 2 runs (12 atoms): 8 s (32 k-points) and 10 s (147 k-points) on 4 vCPUs (Intel Xeon).", "r²SCAN single point with band energies, 3 runs (12 atoms, 32 k-points): from 11 s (bands at 12 k-points) to 19 s (bands at 40 k-points) on 4 vCPUs (Intel Xeon), summing to 47 s.", "r²SCAN+SOC single point with band energies (12 atoms, 32 k-points, with a search for the band edges over many further k-points): 12 s on 16 vCPUs (Intel Xeon).", "Together these used 10 vCPU-minutes.", "Of these, the runs added for a study of the band edges with spin–orbit coupling (methods run: r²SCAN, r²SCAN+SOC) used 7.5 vCPU-minutes.", "A calculation may also rest on runs that weren't added for it."]}}